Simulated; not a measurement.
{"formula": "Zn3In2S6", "space_group": "P3m1", "property": "surface energy and band edges", "of": {"face": "(1 1 -2 0)", "termination": "Zn3In2S6, with Zn3In2S6 at 1.93 Å beneath it as cut"}, "method": {"name": "r²SCAN+rVV10 on a slab", "program": "dft"}, "notes": ["The cut breaks 4.9 In–S (2.45 to 2.67 Å) and 4.9 Zn–S (2.31 to 2.38 Å) bonds per nm², for the two new faces together.", "The slab is bare and stoichiometric. A learned potential (PET-OMat) chose its cut and starting positions, from which r²SCAN+rVV10 relaxed it, with its middle held."], "caution": "Some of these results are doubtful; see the notes after them.", "structure": {"cell": {"a": 3.859, "c": 18.157}, "sites": [["Zn", "1a", 0, 0, 0], ["Zn", "1a", 0, 0, 0.4221], ["Zn", "1b", "1/3", "2/3", 0.5892], ["In", "1b", "1/3", "2/3", 0.1845], ["In", "1c", "2/3", "1/3", 0.7957], ["S", "1a", 0, 0, 0.2401], ["S", "1a", 0, 0, 0.556], ["S", "1a", 0, 0, 0.8764], ["S", "1b", "1/3", "2/3", 0.0461], ["S", "1b", "1/3", "2/3", 0.3847], ["S", "1b", "1/3", "2/3", 0.7232]], "relaxed_in": "r²SCAN+rVV10", "starting_structure": "a calculated one from the Materials Project", "slab": {"atoms": 99, "thickness_A": 17.4, "surface_cell": {"a": 6.68, "b": 18.16, "gamma": 90.0}}}, "values": {"surface_energy_J_per_m2": null, "ionisation_energy_eV": null, "electron_affinity_eV": null}, "ground_state": {"method": "r²SCAN+rVV10", "program": "dft", "energy_above_hull_meV_per_atom": 78, "magnetic_order": "none"}, "notes_on_the_results": {"notes": ["More than 3.5 Å below the face, neighbouring atoms move 1.8 Å against each other as the slab relaxes, so it may no longer be a piece of this crystal. So its figures are unreliable, and none is given as a value.", "The remaining notes are on the crystal's structure and ground state.", "In r²SCAN+rVV10, a gap as narrow as this crystal's is often half the real one, or less."], "on_the_method": {"known_error": "None applies, since it gives no value."}}, "run_times": {"this_property": ["The learned potential PET-OMat, first guess at the structure, which DFT may not use (11 atoms): 9 s on 4 vCPUs (AMD EPYC).", "The learned potential PET-OMat, screening and relaxations of candidate slabs, 6 runs (at most 128 atoms): from 60 s (1 face) to 4.2 min (14 faces) on 16 vCPUs, summing to 13 min.", "r²SCAN+rVV10 single point, 36 runs: from 9 s (22 atoms, 64 k-points, cell with vacuum) to 14 min (132 atoms, 21 k-points, cell with vacuum) on 16 vCPUs (AMD EPYC), summing to 91 min.", "r²SCAN+rVV10 single point, 4 runs (11 atoms): from 9 s (128 k-points) to 41 s (176 k-points) on 4 vCPUs (AMD EPYC), summing to 1.9 min.", "r²SCAN+rVV10 relaxation in a fixed cell, 7 runs (cell with vacuum): from 59 s (66 atoms, 8 k-points, 5 steps) to 5.0 min (99 atoms, 8 k-points, 18 steps) on 16 vCPUs (AMD EPYC), summing to 20 min.", "r²SCAN+rVV10 single point with band energies, 3 runs (99 atoms, bands at 11 k-points, cell with vacuum): from 2.5 min (10 k-points) to 6.0 min (27 k-points) on 16 vCPUs (AMD EPYC), summing to 12 min.", "r²SCAN+rVV10 single point with band energies, 2 runs (11 atoms, bands at 1 k-point): 10 s (98 k-points) and 10 s (144 k-points) on 4 vCPUs (AMD EPYC).", "HSE06 single point with band energies (11 atoms, 98 k-points, bands at 1 k-point): 70 s on 16 vCPUs (Intel Xeon).", "HSE06 single point (66 atoms, 6 k-points, cell with vacuum): 9.0 min on 16 vCPUs (AMD EPYC).", "Together these used 39 vCPU-hours.", "These runs were for 10 cuts of its faces together."]}}